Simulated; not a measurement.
{"formula": "MgZn3Se4", "space_group": "P-43m", "property": "point defect", "of": {"defect": "Mg on Zn's site"}, "method": {"name": "DD-RSH-CAM supercell at one k-point, with the atoms relaxed from where r²SCAN left them after a search in PBEsol, and corrected for its size, with r²SCAN's changes of energy in a larger supercell of 96 atoms", "program": "VASP 6.6.1, with our DFT code for the band gap and the permittivities, and pydefect 0.10.1 for the correction", "known_error": "This sort of defect wasn't checked systematically, but donors' levels deeper than 0.1 eV were 0.4 eV from measured ones on average, and anion vacancies' 0.2 eV; those tests had no larger supercell and no relaxation in the hybrid."}, "notes": ["An electron that might trap itself beside it wasn't sought. Only the nearest neighbours are listed, so longer bonds may be left out.", "The remaining notes are on the crystal's structure and ground state.", "The gap in r²SCAN is typically 20 to 30% too narrow, by our tests."], "caution": "Some of these results are doubtful; see the notes after them.", "structure": {"cell": {"a": 5.738}, "sites": [["Mg", "1a", 0, 0, 0], ["Zn", "3c", 0, 0.5, 0.5], ["Se", "4e", 0.2562, 0.2562, 0.2562]], "relaxed_in": "r²SCAN", "starting_structure": "an ordered model of a disordered alloy, made by putting other elements into a structure from the Materials Project or the Crystallography Open Database and relaxing it with the learned potential PET-OMat"}, "values": {"host_band_gap_eV": 3.34, "stable_charges": [0], "transition_levels": []}, "ground_state": {"method": "r²SCAN", "program": "our DFT code", "energy_above_hull_meV_per_atom": 14, "magnetic_order": "none"}, "notes_on_the_results": {"notes": ["Charges from +2 to −2 were calculated, in a supercell of 48 atoms whose images lie 9.9 Å apart. There, at one mean-value k-point, away from Γ, VASP relaxed 16 defect structures with PBEsol, and then, with r²SCAN, the best at each charge that the defect held. A relaxation stops, often at its first step in the second functional, once it is predicted to gain under 4 meV more in the first or 8 meV in the second, and that gain is counted. One that runs out of steps may have up to 50 meV left. The size correction (after Kumagai and Oba) uses a static permittivity of 8.8.", "VASP then relaxed the perfect cell and four of the defect's structures in DD-RSH-CAM, on the same lattice. The perfect cell's atoms moved by up to 0.03 Å, which gained 0.05 eV, and the defect's structures were given the same moves beforehand. The valence-band top is the perfect cell's highest level, moved by r²SCAN's step from its k-point to the true top. The gap of 3.34 eV is DD-RSH-CAM's by our DFT code on r²SCAN's structure, less the 0.01 eV by which relaxing narrowed it at the cell's k-point. DD-RSH-CAM's share of exact exchange falls from 100% at short range to 17% at long range, which is the inverse of the crystal's electronic permittivity, and is half way between at 0.4 Å.", "With r²SCAN, VASP also relaxed the states that are stable or nearly so in a larger supercell, of 96 atoms whose images lie 14.1 Å apart, and corrected them likewise. That changed their energies by −0.01 eV at 0. DD-RSH-CAM wasn't run in that cell, and its energies at those charges are given the same changes.", "The defect is neutral at every Fermi level, with no level found in the gap. No positive state was found to be stable in the gap (though the crossing (+2/0) lies only 0.07 eV inside the valence band). No negative state was found to be stable in the gap.", "Counting from the valence-band top, the study from r²SCAN's energies, in HSE06's gap of 2.6 eV, has no level in the gap.", "At a charge of 0, it has 4 Se at 2.53 Å, where Zn had 4 Se at 2.47 Å.", "At a charge of +2 it can rearrange, but the best such structure that was found misses being stable by 0.14 eV where it comes nearest: it has 4 Se at 2.43 to 2.58 Å, where Zn had 4 Se at 2.47 Å, and lies 0.5 Å off the site, and 2 Se atoms have moved 0.9 Å off their sites.", "The defect's own relaxation in DD-RSH-CAM gained 0.08 eV at +2, 0.02 eV at 0, 0.14 eV at −1 and 0.07 eV at −2.", "Another form of this crystal is 2 meV per atom lower, so this one may be unstable to a distortion that this supercell can't hold."]}, "run_times": {"this_property": ["Our DFT code, r²SCAN DFPT permittivity and Born charges with their ground state (8 atoms, 5×5×5 k-mesh, further k-points of its own for the field's response): 28 s on 4 vCPUs (AMD EPYC).", "Our DFT code, RPA@r²SCAN dielectric matrix at one q-point with its ground state (8 atoms, 4 k-points, 788 empty bands, 150 eV screening cutoff): 9 s on 16 vCPUs (AMD EPYC).", "Our DFT code, DD-RSH-CAM single point (8 atoms, 54 k-points): 20 s on 16 vCPUs (AMD EPYC).", "Our DFT code, r²SCAN single point (8 atoms, 54 k-points): 3 s on 4 vCPUs (AMD EPYC 9R45).", "Our DFT code, HSE06 single point (8 atoms, 54 k-points): 18 s on 16 vCPUs (AMD EPYC).", "Our DFT code, r²SCAN single point with band energies (8 atoms, 5×5×5 k-mesh, bands at 4 k-points): 8 s on 4 vCPUs (AMD EPYC).", "Our DFT code, r²SCAN DFPT Γ-point phonons, permittivity and Born charges with their ground state (8 atoms, 5×5×5 k-mesh, further k-points of its own for the field's response): 76 s on 4 vCPUs (Intel Xeon 6975P-C).", "pydefect, finite-size charge corrections, 23 runs: 2 to 4 s each on 4 vCPUs, summing to 48 s.", "Its runs, timed or not, include those on the perfect crystal, and the semilocal search for the defect's structures."]}}